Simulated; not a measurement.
{"formula": "CsCaPuBr6", "space_group": "P-31c", "property": "Bader charges", "method": {"name": "r²SCAN+U (U = 1 eV on Pu), with Bader's analysis of the density", "program": "our DFT code", "known_error": "In our tests on over 100 crystals, our DFT code's and VASP's mean charges of an element differed by 0.01 e in the median, and by about 0.3 e at most, in perchlorates, where our DFT code's match a calculation with all the electrons."}, "notes": ["A Bader charge is not an oxidation state: in a salt it's usually smaller, and in an alloy it also counts how the atoms share the space.", "Our own script averages the atoms' charges, and gives any maximum of the density on a bond between two like atoms of a non-metal or metalloid to those atoms.", "The values leave out spin–orbit coupling.", "The remaining notes are on the crystal's structure and ground state.", "With spin–orbit coupling a gap in r²SCAN+U is usually too narrow, so it needn't be nearer the real one than the gap without.", "r²SCAN+U can choose the wrong magnetic order, or give one to a crystal that really has none."], "caution": "The crystal's structure or ground state is in some doubt; see the notes after the results.", "values": {"mean_charges_e": {"Cs": 0.89, "Ca": 1.57, "Pu": 1.96, "Br": -0.74}, "mean_basin_volumes_Å3": {"Cs": 41.2, "Ca": 13.9, "Pu": 21.7, "Br": 43.9}}, "structure": {"cell": {"a": 7.546, "c": 15.892}, "sites": [["Cs", "2b", 0, 0, 0], ["Ca", "2c", "1/3", "2/3", 0.25], ["Pu", "2d", "2/3", "1/3", 0.25], ["Br", "12i", 0.0007, 0.374, 0.646]], "relaxed_in": "r²SCAN+U (U = 1 eV on Pu)", "starting_structure": "a calculated one from the Alexandria database"}, "ground_state": {"method": "r²SCAN+U", "program": "our DFT code", "energy_above_hull_meV_per_atom": 19, "magnetic_order": "ferromagnetic", "kind_of_order_is_decided_in_this_method": false}, "notes_on_the_results": {"notes": ["The basins leave out 13% of the cell, where the density is under 0.001 electrons per bohr³.", "The remaining notes are on the crystal's structure and ground state.", "The ground state's moments on plutonium are the spins alone, without the orbital moments that spin–orbit coupling brings. The real moments on plutonium, and their order, may be quite different, or they may vanish.", "The magnetic order is undecided, since the lowest states are too close to rank with confidence. The spins lie 7.5 Å or more apart and hardly couple, so they would be paramagnetic at all but the lowest temperatures.", "An order of the f orbitals shifts atoms by up to 0.03 Å, which is averaged out in the structure that is given."]}, "run_times": {"this_property": ["Our DFT code, r²SCAN+U single point with Bader charges (18 atoms, 60 k-points, spin-polarised): 1.9 min on 16 vCPUs (Intel Xeon)."]}}